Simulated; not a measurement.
{"formula": "Ca2Cu5Al12", "space_group": "R-3m", "property": "optical response and colour of a metal", "method": {"name": "r²SCAN", "program": "dft", "known_error": "In our tests on 21 metals, its reflectance near 633 nm missed the measured one by 4 percentage points in the median, but by 19 to 28 in copper, TiN and AuAl₂, and in an earlier test by 38 in VN."}, "notes": ["The spectrum is that of independent particles, without local fields or spin–orbit coupling. The free electrons' damping isn't calculated, but taken as 0.1 eV. The transitions between bands are smeared by 0.1 eV, and their lifetimes, which would smooth peaks and dips, are left out.", "A reflectance is a flat surface's at normal incidence, and the colour is that of its mirror reflection in daylight. They and ε are means over polarisations. The film is free-standing and has that mean ε, and the sunlight is AM1.5G. The sphere is far smaller than the wavelength, and a value for a range is a mean over photon energy.", "r²SCAN puts the filled d bands of Cu too high, so any transitions from them begin too low, in a true metal by some tenths of an eV.", "The lowest plasmon is taken as the first energy at which ε₁ rises through zero with an ε₂ under 2, or under 5 if that zero is sharp. The strongest peak of energy loss can lie far higher. Over 8 eV ε₁ often grazes zero, so the plasmon can be many eV wide, and another zero could have counted. Its energy hasn't been tested against measurement."], "structure": {"cell": {"a": 8.983, "c": 13.242}, "sites": [["Ca", "6c", 0, 0, 0.3434], ["Cu", "6c", 0, 0, 0.0982], ["Cu", "9d", 0.5, 0, 0.5], ["Al", "18f", 0.2886, 0, 0], ["Al", "18h", 0.1605, 0.8395, 0.1807]], "relaxed_in": "r²SCAN", "starting_structure": "a calculated one from the Alexandria database"}, "values": {"unscreened_plasma_energy_of_free_electrons_eV": 4.34, "least_unscreened_plasma_energy_over_polarisations_eV": 3.62, "polarisation_of_plasmon_and_onset": "along c", "lowest_plasmon_eV": 14.79, "interband_onset_eV": null, "reflectance_percent": {"450 nm": 72, "550 nm": 73, "633 nm": 72, "650 nm": 72}, "permittivity_at_633_nm": {"ε1": -18, "ε2": 33}, "interband_ε2": {"0.5 eV": 93, "0.75 eV": 86, "1 eV": 65, "1.25 eV": 48, "1.5 eV": 43, "2 eV": 32, "3 eV": 13, "5 eV": 5.1}, "plasmonic_quality_−ε1/ε2_at_633_nm": 0.55, "colour_CIELAB": {"L*": 88, "a*": -1, "b*": 1, "C*": 1}, "sunlight_absorbed_by_an_opaque_piece_percent": 27, "daylight_through_a_10_nm_film_percent": 13, "width_of_hyperbolic_range_eV": 0.0, "absorption_of_a_small_sphere_in_water_um2_per_um3": {"400 to 700 nm": 9.5, "700 to 1350 nm": 2.9}, "mean_interband_ε2_from_800_to_2500_nm": 65}, "ground_state": {"method": "r²SCAN", "program": "dft", "energy_above_hull_meV_per_atom": 89, "magnetic_order": "none"}, "notes_on_the_results": {"notes": ["The free electrons' plasma energy is 4.34 eV (3.6 across c and 5.5 along c). The plasmon is given for light polarised along c, where the crystal conducts best. With the transitions between bands, the lowest plasmon lies at 14.79 eV, where that polarisation's ε₁ rises through zero and ε₂, with the free electrons' part, is 0.34.", "For light polarised along c, the ε₂ of the transitions between bands is already over 1 at 0.3 eV, the lowest energy that is looked at, so no onset is given. A clear window, in which it stays under 1 just above the plasmon, is looked for only where the plasmon lies under 5 eV.", "At 633 nm, depending on the polarisation, it reflects 69% across c and 77% along c, a contrast of 8 points.", "The absorption of a small sphere of it in water has no strong, clear peak between 0.5 and 5 eV, but rises to 92 μm² per μm³ by 5 eV. The sphere's plasmon needs ε₁ near −3.5 and a small ε₂.", "From 0.60 eV to 0.78 eV, ε₁ is negative for one polarisation and positive for another. But to count as hyperbolic it has to be larger in size than ε₂ in both, and no such range is 0.05 eV wide. Within that stretch it comes nearest at 0.68 eV, where ε is 8.2 + 91i across c and −62 + 85i along c."]}, "run_times": {"this_property": ["r²SCAN single point with independent-particle optics (19 atoms, 200 k-points, 179 bands, k·p interpolation between the k-points): 4.2 min on 4 vCPUs (Intel Xeon)."]}}